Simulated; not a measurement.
{"formula": "Rb2ScSi4O10F", "space_group": "I4/m", "property": "band gap", "method": {"name": "HSE06, without phonons or spin–orbit coupling, but for the values that name the coupling", "program": "dft"}, "notes": ["Coordinates of k are in the reciprocal axes of the conventional cell."], "values": {"band_gap_eV": 6.61, "gap_type": "indirect", "valence_top_at": "zone-boundary point k = (1, 0, 0)", "conduction_bottom_at": "Γ", "least_direct_gap_eV": 6.67, "least_direct_gap_at": "Γ", "band_gap_with_spin_orbit_eV": 6.61}, "structure": {"cell": {"a": 11.3, "c": 8.328}, "sites": [["Rb", "8h", 0.1866, 0.191, 0], ["Sc", "4e", 0, 0, 0.2572], ["Si", "16i", 0.009, 0.6863, 0.3097], ["O", "8h", 0.1794, 0.4582, 0], ["O", "16i", 0.0006, 0.8164, 0.2415], ["O", "16i", 0.1156, 0.3849, 0.284], ["F", "2a", 0, 0, 0], ["F", "2b", 0, 0, 0.5]], "relaxed_in": "r²SCAN", "starting_structure": "a measured one from the Crystallography Open Database"}, "ground_state": {"method": "r²SCAN", "program": "dft", "energy_above_hull_meV_per_atom": 0, "band_gap_eV": 5.48, "magnetic_order": "none"}, "notes_on_the_results": {"notes": ["Spin–orbit coupling doesn't change the gap in r²SCAN on this structure, and so is taken not to change HSE06's."], "on_the_method": {"known_error": "In our tests on 19 crystals other than halides to which it gave over 6 eV, HSE06 missed the measured gap, mostly an edge of absorption, by 0.65 eV on average, and was usually too narrow."}}, "run_times": {"this_property": ["HSE06 single point with band energies (36 atoms, 3×3×3 k-mesh, bands at 4 k-points): 35 s on 16 vCPUs (AMD EPYC).", "r²SCAN+SOC single point with band energies (36 atoms, 3×3×3 k-mesh, with a search for the band edges over many further k-points): 21 s on 16 vCPUs (AMD EPYC).", "Together these used 15 vCPU-minutes.", "Of these, the runs added for a study of the band edges with spin–orbit coupling (methods run: r²SCAN+SOC) used 5.6 vCPU-minutes.", "A calculation may also rest on runs that weren't added for it."]}}